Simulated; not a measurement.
{"formula": "YGeF7", "space_group": "P2_1", "property": "Seebeck coefficient against doping and temperature", "of": {"carriers": "electrons"}, "method": {"name": "Boltzmann equation at a constant relaxation time, on HSE06's bands with spin–orbit coupling, as our own script fitted them to its levels and r²SCAN's", "program": "The DFT code and BoltzTraP2 26.3.1", "known_error": "In our only tests with gaps over 1 eV in r²SCAN, on three oxides and TiCoSb, whose gaps reach 2.2 eV, it fell short of all 14 measured coefficients, typically by a third."}, "notes": ["BoltzTraP2 interpolated the bands from 100 k-points that symmetry leaves distinct, and misses further points near the edges by about 1 meV.", "Each mass is that of one parabolic band with as many electrons and the same conductivity or Seebeck coefficient.", "The values without an axis are for grains of all orientations side by side. In so low a symmetry the axes are the conductivity's principal ones, which are found anew at each doping and temperature.", "While one sign of carrier conducts, the coefficient depends on how the relaxation time changes with energy, and not on its length. The second set of values has scattering in proportion to the density of states, which in doped crystals missed measurements by more, nearly always falling short, and sometimes had the wrong sign.", "The highest power factor is sought among the dopings of 10¹⁷ to 10²¹ per cm³ that give the coefficient the carriers' own sign, and leave the Fermi level within 0.5 eV of the gap.", "Doping only moves the Fermi level in the static crystal's bands, which is crude at 10²¹ per cm³. Phonon drag and polarons are left out, and whether the crystal can be so doped or so heated isn't calculated.", "The remaining notes are on the crystal's structure and ground state.", "The gap of a halide in r²SCAN is typically 25 to 35% too narrow, by our tests."], "values": {"net_doping_per_cm3": [1e+18, 1e+19, 1e+20, 1e+21], "seebeck_coefficient_microvolt_per_K": {"300 K": [-457, -263, -99, -21], "600 K": [-548, -351, -167, -39], "900 K": [-601, -404, -213, -59]}, "seebeck_coefficient_with_scattering_by_density_of_states_microvolt_per_K": {"300 K": [-404, -214, -63, 9], "600 K": [-493, -297, -117, 12], "900 K": [-543, -345, -156, 2]}, "seebeck_coefficient_by_axis_microvolt_per_K": {"best conducting": {"300 K": [-457, -263, -100, -22], "600 K": [-549, -353, -169, -38], "900 K": [-603, -405, -214, -75]}, "second": {"300 K": [-457, -263, -99, -24], "600 K": [-549, -352, -168, -50], "900 K": [-605, -408, -218, -56]}, "third": {"300 K": [-456, -261, -97, -14], "600 K": [-545, -348, -163, -26], "900 K": [-594, -397, -205, -41]}}, "conductivity_over_relaxation_time_1e18_per_ohm_m_s": {"300 K": [0.036, 0.36, 3.4, 22], "600 K": [0.033, 0.33, 3.2, 20], "900 K": [0.03, 0.3, 2.8, 18]}, "conductivity_over_relaxation_time_by_axis_1e18_per_ohm_m_s": {"best conducting": {"300 K": [0.039, 0.39, 3.7, 26], "600 K": [0.037, 0.36, 3.5, 23], "900 K": [0.033, 0.33, 3.1, 21]}, "second": {"300 K": [0.037, 0.37, 3.5, 24], "600 K": [0.035, 0.35, 3.3, 23], "900 K": [0.031, 0.31, 3.0, 20]}, "third": {"300 K": [0.031, 0.31, 2.9, 17], "600 K": [0.029, 0.28, 2.7, 15], "900 K": [0.025, 0.25, 2.3, 13]}}, "fermi_level_above_the_conduction_band_bottom_eV": {"300 K": [-0.07, -0.01, 0.09, 0.38], "600 K": [-0.2, -0.08, 0.07, 0.37], "900 K": [-0.36, -0.17, 0.02, 0.34]}, "conductivity_mass_in_electron_masses": {"300 K": [0.78, 0.79, 0.83, 1.3], "600 K": [0.85, 0.85, 0.89, 1.4], "900 K": [0.95, 0.95, 1.0, 1.6]}, "seebeck_mass_in_electron_masses": {"300 K": [0.75, 0.75, 0.76, 0.69], "600 K": [0.76, 0.76, 0.77, 0.66], "900 K": [0.77, 0.77, 0.77, 0.67]}, "highest_power_factor_over_relaxation_time_1e10_W_per_m_K2_s": {"300 K": 3.5, "600 K": 8.9, "900 K": 14}, "doping_at_that_power_factor_per_cm3": {"300 K": 5e+19, "600 K": 1e+20, "900 K": 2e+20}, "seebeck_coefficient_at_that_power_factor_microvolt_per_K": {"300 K": -136, "600 K": -146, "900 K": -161}, "gap_of_these_bands_eV": 8.59}, "structure": {"cell": {"a": 5.806, "b": 5.371, "c": 7.852, "beta": 101.95}, "sites": [["Y", "2a", 0.1629, 0, 0.1879], ["Ge", "2a", 0.3075, 0.0146, 0.7216], ["F", "2a", 0.076, 0.6618, 0.0301], ["F", "2a", 0.0644, 0.8047, 0.7106], ["F", "2a", 0.1122, 0.2795, 0.7065], ["F", "2a", 0.262, 0.0053, 0.4893], ["F", "2a", 0.3616, 0.0275, 0.9551], ["F", "2a", 0.4806, 0.2643, 0.2628], ["F", "2a", 0.4574, 0.7319, 0.2781]], "relaxed_in": "r²SCAN", "starting_structure": "a guess, made by putting other elements into another crystal's structure, and relaxing or resizing it with learned potentials"}, "ground_state": {"method": "r²SCAN", "program": "dft", "energy_above_hull_meV_per_atom": 11, "magnetic_order": "none"}, "notes_on_the_results": {"notes": ["The bands are r²SCAN's, corrected by a fit to HSE06's own levels at 38 k-points. Near the edges the fit misses a point that is left out of it by about 2 meV, on average.", "The bands have a gap of 8.59 eV, against a gap of 7.12 eV in r²SCAN with spin–orbit coupling.", "Within 0.3 eV of their bottom, the conduction bands have minima at Γ (one valley).", "The remaining notes are on the crystal's structure and ground state.", "The crystal lies 11 meV per atom above another structure of this formula, one built by analogy with a form of YPtF₇, in space group P2_1/c."]}, "run_times": {"this_property": ["r²SCAN+SOC single point with band energies, 5 runs (18 atoms, 36 k-points): from 23 s (bands at 8 k-points) to 1.7 min (bands at 82 k-points) on 16 vCPUs (Intel Xeon), summing to 3.5 min.", "Gaussian-process model of a hybrid's correction to the bands, 3 runs: 1 s each on 4 vCPUs (Intel Xeon), summing to 3 s.", "HSE06+SOC single point with band energies, 2 runs (18 atoms, 18 k-points, light settings): 5.7 min (bands at 12 k-points) and 7.2 min (bands at 18 k-points) on 16 vCPUs (Intel Xeon).", "BoltzTraP2, band interpolation and Boltzmann transport (18 atoms, 36 bands, 100 irreducible k-points): 10 s on 4 vCPUs (Intel Xeon).", "BoltzTraP2, band interpolation and search for valleys (18 atoms, 36 bands, 100 irreducible k-points): 3 s on 4 vCPUs (Intel Xeon).", "Together these used 4.4 vCPU-hours."]}}